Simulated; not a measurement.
{"formula": "C22H24O4S2", "space_group": "P-1", "property": "orbital make-up of the electronic states", "method": {"name": "r²SCAN+rVV10, with Löwdin's projections of the states", "program": "our DFT code", "known_error": "In our tests on 61 crystals, our DFT code and VASP agreed within 0.05 eV on a centre and 1 point on a share nine times in ten, but another choice of orbitals often changes a share by 10 to 60% of itself, and typically moves a centre by 0.1 eV, or by 0.3 for an early metal's d and 0.7 for a metal's p."}, "notes": ["Our DFT code projects the states on free atoms' orbitals, made orthogonal by Löwdin's method, and our own script averages over energy, so counts and shares are approximate.", "A shell's centre is the mean energy of the middle 80% of its filled states, over all its element's atoms, and its marks are the means around their 10% and 90% points. Its count includes its share of the bonds, so a formally empty shell has one too.", "What a shell has below the lowest energy that is counted, as in the 2s bands of N, O and F, is left out, so its count can be short.", "Energies are from the valence-band top, and states are counted down to −12 eV. A shell may have gaps between its marks, so its centre is a mean and needn't be a level. Weight in a distant band can pull a mark far out, and the centre too.", "The shares of the highest filled and the lowest empty state are means over any states that are degenerate with them. Those within 0.3 eV can differ, since a flatter band nearby can outweigh that state.", "The rest of the states lies in shells that aren't named, such as most elements' outer s, or in no orbital, as between the atoms.", "The remaining notes are on the crystal's structure and ground state.", "In a crystal of molecules, the gap in r²SCAN+rVV10 was typically 35 to 45% narrower than by G₀W₀ in our tests."], "values": {"filled_shells": {"C 2p": {"electrons_per_atom": 2.8, "centre_eV": -5.45, "lower_mark_eV": -9.7, "upper_mark_eV": -1.9}, "H 1s": {"electrons_per_atom": 0.7, "centre_eV": -5.92, "lower_mark_eV": -10.0, "upper_mark_eV": -3.2}, "O 2p": {"electrons_per_atom": 4.4, "centre_eV": -4.47, "lower_mark_eV": -8.2, "upper_mark_eV": -1.8}, "S 3p": {"electrons_per_atom": 3.9, "centre_eV": -2.2, "lower_mark_eV": -5.9, "upper_mark_eV": -0.1}}, "shares_within_0.3_eV_of_the_valence_band_top_percent": {"S 3p": 85, "H 1s": 7, "C 2p": 6, "the rest": 2}, "shares_within_0.3_eV_of_the_conduction_band_bottom_percent": {"C 2p": 77, "O 2p": 16, "H 1s": 1, "S 3p": 1, "the rest": 5}, "shares_of_the_highest_filled_state_percent": {"S 3p": 86, "H 1s": 7, "C 2p": 5, "the rest": 1}, "shares_of_the_lowest_empty_state_percent": {"C 2p": 77, "O 2p": 15, "H 1s": 2, "S 3p": 1, "the rest": 5}}, "structure": {"cell": {"a": 7.557, "b": 7.944, "c": 9.429, "alpha": 87.23, "beta": 89.52, "gamma": 61.81}, "sites": [["C", "2i", 0.005, 0.1878, 0.1424], ["C", "2i", 0.0237, 0.8528, 0.7164], ["C", "2i", 0.122, 0.1115, 0.3856], ["C", "2i", 0.1618, 0.7628, 0.9598], ["C", "2i", 0.1835, 0.1887, 0.1042], ["C", "2i", 0.2159, 0.3529, 0.703], ["C", "2i", 0.2802, 0.6688, 0.194], ["C", "2i", 0.3009, 0.113, 0.3488], ["C", "2i", 0.3297, 0.1523, 0.2066], ["C", "2i", 0.4547, 0.0813, 0.4584], ["C", "2i", 0.4896, 0.2493, 0.4772], ["H", "2i", 0.0958, 0.0867, 0.4961], ["H", "2i", 0.0685, 0.4589, 0.737], ["H", "2i", 0.1636, 0.8512, 0.6881], ["H", "2i", 0.2099, 0.2214, 0.6833], ["H", "2i", 0.2072, 0.2187, -0.0055], ["H", "2i", 0.2202, 0.6464, 0.2942], ["H", "2i", 0.32, 0.7835, 0.2], ["H", "2i", 0.3274, 0.325, 0.7862], ["H", "2i", 0.4109, 0.538, 0.1639], ["H", "2i", 0.3828, 0.7846, 0.4532], ["H", "2i", 0.4671, 0.1546, 0.1757], ["H", "2i", 0.4846, 0.6945, 0.6245], ["O", "2i", 0.1201, 0.7231, 0.0915], ["O", "2i", 0.3216, 0.7557, 0.9283], ["S", "2i", 0.267, 0.4533, 0.5423]], "relaxed_in": "r²SCAN+rVV10", "starting_structure": "a measured one from the Crystallography Open Database"}, "ground_state": {"method": "r²SCAN+rVV10", "program": "our DFT code", "energy_above_hull_meV_per_atom": 168, "magnetic_order": "none"}, "notes_on_the_results": {"notes": ["The remaining notes are on the crystal's structure and ground state.", "Its volume ends 5% smaller than in the measured structure from which it began. The calculation leaves out thermal and zero-point expansion."]}, "run_times": {"this_property": ["Our DFT code, r²SCAN+rVV10 single point with density of states (52 atoms, 48 k-points, 432-point k-mesh for the density of states): 3.0 min on 16 vCPUs (Intel Xeon)."]}}